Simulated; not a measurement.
{"step": "SiHCl2* → SiHCl* + Cl*", "face": "tetragonal MoSi₂(112)", "about": "Part of a network of reactions for the thermal atomic layer deposition of MoSi2 on itself. The slab was cut from the crystal at rev-vdW-DF2's lattice (a = 3.215, c = 7.867 Å), and is 8.3 Å thick, with its lowest 57% of atoms held and Si outermost. In rev-vdW-DF2 it had the lowest surface energy of 19 endings of 9 low-index faces that aren't polar, each in its smallest cell, at chemical potentials midway between those of the film's equilibria with its two neighbouring solids. In rev-vdW-DF2's tests of this slab with Cl, CO and an adatom, a finer k-mesh than the energies' moved an energy of adsorption by up to 0.02 eV (1.8%), a wider cell (where the site was the same) by 0.03 eV (2.3%), and more held layers by 0.09 eV (7.4%), where the percentages are of those energies' mean size. Its outer atoms shift off their symmetric places, in patterns that lie within 0.02 eV a cell of one another. The film is taken to be this form of the crystal, though it may grow in another, or be amorphous.", "method": "Plane-wave PAW DFT in our DFT code. rev-vdW-DF2 made the structures and vibrations, from starts that learned potentials proposed, and r²SCAN+rVV10, optB88-vdW and RPBE are single points on those structures. optB88-vdW is close kin to rev-vdW-DF2, so their agreement shows little, and RPBE has no dispersion, so it binds large fragments too weakly. A star marks what is adsorbed. Each fragment is alone in its cell on a clean face, where a film that grows is crowded and rough. Energies are electronic, with no zero-point energy unless they say so. The slab is Mo24Si60, with its lowest 48 atoms held, in a cell of 1.24 nm² by 25 Å, with a dipole correction. Its k-mesh is 2×2 shifted for structures and 3×3 for energies, which are extrapolated from a Gaussian smearing of 0.2 eV. Each energy had a search for lower electronic states. rev-vdW-DF2's also tested for a magnet, and the other methods have spin only where it found one. Wavenumbers are with the slab held still, so by the reduced mass the stretch of a bond to one of its atoms is too low, by up to about half where that atom is much the lighter. Reactants and products are each at their lowest found, and apart, from runs that aren't among those timed here. Atoms count as bonded within 1.22 times the sum of their covalent radii plus 0.1 Å, and hollows of different stacking aren't told apart.", "search": "The learned potential PET-MAD began 18 scans and 40 guesses with the bonds half made, and refined the lowest, which it also tried at 24 other places. Another learned potential climbed from 32 copies of the lowest tops. DFT tried 1 of the lowest paths, and a lower one may exist. Moves between sites and conformers are taken to be faster than the step. One calculator jumped between all these structures, which is the likely cause of any warning on its trajectory's energy.", "known_errors": ["Against 15 barriers of small molecules on Ru, Rh, Ir and NiAl, derived from measurements (three are those of functionals that match molecular beams, one of them RPBE), the mean absolute error was 0.41 eV (46% of the mean size) in rev-vdW-DF2, 0.50 (55%) in r²SCAN+rVV10, 0.35 (39%) in optB88-vdW and 0.16 (18%) in RPBE. On average rev-vdW-DF2 put the 7 from the gas 0.56 eV (77%) too low, the 5 splittings on the surface 0.29 eV (31%) too low and the 3 recombinations 0.28 eV (22%) too high. In rev-vdW-DF2, 29 differences between them of over 0.2 eV (0.87 on average) were 58% off, and 86% had the right sign. So rev-vdW-DF2 missed our pass mark (0.2 eV and 25%, with differences under 50% off and 85% right in sign). RPBE met it. Trends between faces are barely tested. No measured case had a halogen, a precursor or a large ligand, or was on Mo or a silicide.", "A random 162 steps were searched again on PET-MAD alone, about three times as hard and from another seed. In rev-vdW-DF2 its top was over 0.1 eV lower (about 14% of a typical barrier) in 24, and that much higher in 11. Only 10 of the lower ones were converged saddles that lead to the products, and those were at most 0.5 eV lower.", "As a test of the program alone, VASP made r²SCAN+rVV10 single points on the same structures for 1099 steps of smaller fragments without spin. Its barriers differed from our DFT code's by a mean 0.004 eV (0.6% of their mean size), and by at most 0.03."], "outcome": "On the lowest proposed path DFT found no saddle, and its start relaxed straight to the products. The top is no stationary point: DFT relaxed it with its reacting coordinates held where PET-MAD's path was highest, and with springs on any other bond within the adsorbate that was about to part. Its distances from the slab were held too, as a first relaxation slid away from that point or was otherwise unsound.", "top_above_the_reactants_eV": {"rev-vdW-DF2": 0.21, "r²SCAN+rVV10": 0.27, "optB88-vdW": 0.34, "RPBE": 0.48, "range": "0.27 eV, 83% of their mean size (0.13 eV without RPBE)"}, "reaction_energy_eV": {"rev-vdW-DF2": -0.37, "r²SCAN+rVV10": -0.44, "optB88-vdW": -0.3, "RPBE": -0.24, "range": "0.20 eV, 59% of their mean size (0.14 eV without RPBE)", "signs": "agree"}, "rates": {"about": "By transition-state theory, at kT/h over the highest in free energy of the top and the two sides, with no tunnelling, diffusion or count of equivalent paths. Where two fragments meet, a constant is per site, and is to be multiplied by both coverages. The adsorbate's atoms vibrate harmonically on a rigid slab, with imaginary modes and those under 50 cm⁻¹ raised to that, which understates the entropy of what is loosely bound.", "°C": [200, 300, 400], "forward": {"rev-vdW-DF2_zero_point_change_to_the_top_eV": -0.01, "rev-vdW-DF2_prefactor_over_the_top_at_300_°C_per_s": "8.0e+11", "log10_rate_constant_per_s": {"rev-vdW-DF2": [9.7, 10.1, 10.4], "r²SCAN+rVV10": [9.2, 9.7, 10.0], "optB88-vdW": [8.4, 9.1, 9.5], "RPBE": [6.9, 7.8, 8.4], "range": [2.8, 2.3, 2.0], "range_without_RPBE": [1.3, 1.0, 0.9]}}, "backward": {"rev-vdW-DF2_zero_point_change_to_the_top_eV": 0.0, "rev-vdW-DF2_prefactor_over_the_top_at_300_°C_per_s": "1.1e+12", "log10_rate_constant_per_s": {"rev-vdW-DF2": [5.8, 6.9, 7.7], "r²SCAN+rVV10": [4.5, 5.8, 6.7], "optB88-vdW": [5.3, 6.5, 7.3], "RPBE": [4.3, 5.6, 6.6], "range": [1.5, 1.3, 1.1], "range_without_RPBE": [1.3, 1.1, 1.0]}}}, "in_rev-vdW-DF2": {"apart": {"SiHCl2*": "Si to 1 Si", "Cl*": "Cl to 1 Si", "SiHCl*": "Si to 1 Mo and 1 Si"}, "along_the_path": {"top": {"eV_against_the_top_on_the_structures_mesh": 0.0, "parting_Cl1–Si2_Å": 2.14, "bonded": "Si to 1 Mo and 2 Si; Cl to 1 Si"}, "after": {"eV_against_the_top_on_the_structures_mesh": -0.27, "parting_Cl1–Si2_Å": 3.26, "bonded": "Cl to 1 Si; Si to 1 Mo and 1 Si"}}, "at_the_top": {"bonds_to_the_slab_Å": {"Si2–Mo(s)": [2.48], "Si2–Si(s)": [2.79, 2.92], "Cl4–Si(s)": [2.41]}, "own_bonds_Å": {"Cl1–Si2": 2.14, "Si2–H3": 1.5, "Si2–Cl4": 2.26}, "bader_charge_e": -0.4, "bader_charges_e": {"Cl1": -0.72, "Si2": 1.65, "H3": -0.63, "Cl4": -0.7}, "work_function_eV": {"clean": 4.58, "with_it": 4.7}, "d_band_centre_of_the_bonded_atoms_when_clean_eV": -0.28, "largest_move_of_a_slab_atom_Å": 0.28, "wavenumbers_cm-1": "24 55 74 119 152 172 285 335 433 696 773 2118", "structure_Å": "Cl1 0.00 0.00 2.63; Si2 -0.21 1.73 1.39; H3 -1.37 2.39 2.06; Cl4 1.41 3.02 2.28; Mo(s) 0.15 1.55 -1.06; Si(s) -0.64 3.92 -0.49; Si(s) -1.16 -0.39 -0.15; Si(s) 2.18 2.94 0.00"}}, "run_times": ["a search for a fragment's poses with the learned potential PET-MAD (88 atoms): 485 s on 16 vCPUs (AMD EPYC).", "a search for a step's saddles with the learned potential PET-MAD (88 atoms): 941 s on 16 vCPUs (AMD EPYC).", "rev-vdW-DF2 search for a saddle and its ends in our DFT code, with the learned potential PET-MAD choosing the steps, 3 runs (88 atoms): 624 to 896 s each on 16 vCPUs (AMD EPYC, Intel Xeon).", "rev-vdW-DF2 relaxation of a slab in our DFT code (84 atoms): 23 s on 16 vCPUs (AMD EPYC).", "rev-vdW-DF2 single point on a slab in our DFT code, with a search for lower electronic states, 3 runs (84 to 88 atoms): 16 to 282 s each on 16 vCPUs (AMD EPYC, Intel Xeon).", "r²SCAN+rVV10 single point on a slab in our DFT code, with a search for lower electronic states, 2 runs (84 to 88 atoms): 92 to 225 s each on 16 vCPUs (AMD EPYC).", "optB88-vdW single point on a slab in our DFT code, with a search for lower electronic states, 2 runs (84 to 88 atoms): 29 to 121 s each on 16 vCPUs (AMD EPYC, Intel Xeon).", "RPBE single point on a slab in our DFT code, with a search for lower electronic states, 2 runs (84 to 88 atoms): 41 to 159 s each on 16 vCPUs (AMD EPYC, Intel Xeon).", "searches for saddles and their ends with a learned potential, and not DFT (88 atoms): 19 s on one shared H100.", "rev-vdW-DF2 relaxation of a held top in our DFT code, with the learned potential PET-MAD choosing the steps (88 atoms): 232 s on 16 vCPUs (Intel Xeon).", "rev-vdW-DF2 force constants of an adsorbate by finite differences in our DFT code (88 atoms): 270 s on 16 vCPUs (AMD EPYC)."]}